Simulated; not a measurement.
{"formula": "SrAu2(SO4)4", "space_group": "C2/c", "property": "elastic stiffness", "method": {"name": "r²SCAN, from the stresses under strains of about 1% with the atoms relaxed, at 0 K", "program": "dft", "known_error": "In our tests of r²SCAN on semiconductors and insulators without moments, the bulk modulus was typically 6% from the measured one (167 crystals), and the shear modulus 4%, mostly too high (57)."}, "notes": ["The constants are the independent ones, in Voigt's notation, with x along a and y in the plane of a and b.", "The first three moduli are a polycrystal's, as Hill's means of Reuss's and Voigt's bounds, and they give the sound speeds and the Debye temperature. The hydrostatic bulk modulus is a single crystal's, in the limit of zero pressure. The minimum conductivity is Cahill's estimate of what vibrations alone would carry in the same solid fully disordered, at high temperature, and isn't the crystal's.", "An elastically stable crystal can still have unstable vibrations.", "The values leave out spin–orbit coupling.", "The remaining notes are on the crystal's structure and ground state.", "In our tests on compounds of Rh, Ir, Pd, Pt or Au with oxygen or a halogen, the gap in r²SCAN was typically 30 to 50% narrower than HSE06's, which may itself be too wide."], "caution": "Some of these results are doubtful; see the notes after them.", "values": {"bulk_modulus_GPa": 23.6, "shear_modulus_GPa": 12.4, "young_modulus_GPa": 31.6, "poisson_ratio": 0.28, "elastically_stable": true, "elastic_constants_GPa": {"C11": 74.1, "C12": 22.1, "C13": 7.8, "C22": 57.2, "C23": 23.5, "C33": 31.0, "C44": 15.8, "C55": 5.5, "C66": 20.3, "C15": 8.9, "C25": 5.6, "C35": 5.6, "C46": 2.4}, "density_g_per_cm3": 3.9, "hydrostatic_bulk_modulus_GPa": 17.2, "bulk_modulus_bounds_GPa": [17.2, 29.9], "shear_modulus_bounds_GPa": [9.2, 15.6], "universal_anisotropy_index": 4.2, "bulk_over_shear_modulus": 1.9, "young_moduli_along_x_y_z_GPa": [54.7, 35.7, 18.6], "linear_compressibilities_along_x_y_z_per_TPa": [17.3, 1.44, 39.4], "longitudinal_sound_speed_km_per_s": 3.21, "transverse_sound_speed_km_per_s": 1.78, "mean_sound_speed_km_per_s": 1.98, "debye_temperature_K": 234, "minimum_lattice_thermal_conductivity_W_per_m_K": 0.59}, "structure": {"cell": {"a": 9.8, "b": 15.754, "c": 10.566, "beta": 115.29}, "sites": [["Sr", "4e", 0, 0.371, 0.25], ["Au", "4a", 0, 0, 0], ["Au", "4c", 0.25, 0.25, 0], ["S", "8f", 0.0672, 0.1948, 0.5337], ["S", "8f", 0.2056, 0.4436, 1.005], ["O", "8f", 0.0068, 0.1186, 0.4348], ["O", "8f", 0.0365, 0.2116, 0.8944], ["O", "8f", 0.0584, 0.2643, 0.4418], ["O", "8f", 0.1267, 0.0386, 0.9037], ["O", "8f", 0.1404, 0.428, 0.1013], ["O", "8f", 0.1439, 0.4886, 0.4053], ["O", "8f", 0.1928, 0.3653, 0.9143], ["O", "8f", 0.2119, 0.1768, 0.6465]], "relaxed_in": "r²SCAN", "starting_structure": "a calculated one from the Materials Project"}, "ground_state": {"method": "r²SCAN", "program": "dft", "energy_above_hull_meV_per_atom": 0, "magnetic_order": "none"}, "notes_on_the_results": {"notes": ["The crystal is so anisotropic that its polycrystal's moduli are only a rough guide."]}, "run_times": {"this_property": ["r²SCAN relaxation in a fixed cell for the elastic constants, 9 runs (46 atoms, 36 k-points): from 38 s to 1.9 min (both of those: 7 steps) on 16 vCPUs, summing to 11 min."]}}